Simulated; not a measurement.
{"formula": "Li2H4TeO6", "space_group": "C2/c", "property": "refractive index and optical absorption", "method": {"name": "r²SCAN+rVV10 by independent particles, moved to HSE06's gap, without excitons, local fields, phonons or spin–orbit coupling", "program": "dft", "known_error": "In our tests on 54 crystals with direct gaps over 1.2 eV, it missed the refractive index measured below the gap by 3% on average, while Abbe numbers were about a quarter too high, and absorption near the edge was often only half the measured."}, "notes": ["Local fields would lower the index and the absorption most for light polarised perpendicular to its layers. In our tests on four layered semiconductors, that index less the one within the layers was 0.2 to 0.6 too high, so a large birefringence may be half the real one, and a small one many times too small or of the wrong sign. If p, d or f levels of Te form a band edge, spin–orbit coupling mixes them, which can brighten a weak or forbidden transition, though not one that parity forbids, and can shrink the spread between polarisations.", "The remaining notes are on the crystal's structure and ground state.", "The gap in r²SCAN+rVV10 is typically 20 to 30% too narrow, by our tests."], "values": {"refractive_index_at_long_wavelengths": 1.71, "electronic_permittivity": 2.93, "refractive_index_at_589_nm": 1.73, "refractive_index_at_589_nm_by_polarisation": {"along b": 1.72, "at 37° from a": 1.73, "at 32° from c": 1.75}, "birefringence_at_long_wavelengths": 0.025, "birefringence_at_589_nm": 0.024, "abbe_number": 55, "onset_of_direct_absorption_at_1_per_μm_eV": 5.42, "onset_above_band_gap_eV": 0.34, "onset_of_direct_absorption_at_10_per_μm_eV": 6.08, "direct_absorption_at_589_nm_per_μm": 0, "efficiency_of_an_ideal_solar_cell_0.5_μm_thick_by_direct_absorption_percent": 0.0}, "structure": {"cell": {"a": 5.279, "b": 9.152, "c": 8.888, "beta": 94.55}, "sites": [["Li", "4e", 0, 0.1358, 0.25], ["Li", "4e", 0, 0.7937, 0.25], ["H", "8f", 0.0625, 0.3255, 0.0259], ["H", "8f", 0.2074, 0.0615, 0.5248], ["Te", "4e", 0, 0.4744, 0.25], ["O", "8f", 0.1316, 0.312, 0.132], ["O", "8f", 0.1404, 0.3843, 0.6297], ["O", "8f", 0.1722, 0.041, 0.6313]], "relaxed_in": "r²SCAN+rVV10", "starting_structure": "a guess, made by putting other elements into another crystal's structure, and relaxing or resizing it with learned potentials"}, "ground_state": {"method": "r²SCAN+rVV10", "program": "dft", "energy_above_hull_meV_per_atom": 0, "magnetic_order": "none"}, "notes_on_the_results": {"notes": ["Every transition is moved up by 1.21 eV, which makes the least direct gap 5.14 eV, as in HSE06. The band gap in HSE06 is 5.09 eV, and without phonons nothing is absorbed between the two.", "The transition across r²SCAN+rVV10's least direct gap, at Γ, is weak: its Kane energy 2|p|²/m is 0.48 eV, as a mean over polarisations. The first transition at that point whose mean Kane energy is 1 eV or more lies 0.54 eV higher.", "Some polarisation reaches 1 per μm at 5.18 eV, and at 5.71 eV all of them do, a spread of 0.53 eV. The first polarisation lies at 8° from c and the last along b, 90° apart.", "Up to 12 eV, the mean ε₂, smoothed by 0.1 eV, has peaks of 1.4 at 7.1 eV and 5.3 at 11.0 eV.", "The onsets share the error of HSE06's gap. In our tests on crystals other than halides to which it gave 4 to 6 eV, HSE06 missed 14 measured band gaps by 0.4 eV on average, nearly always too narrow, and 28 edges of absorption by as much, either way."]}, "run_times": {"this_property": ["HSE06 single point with band energies (26 atoms, 24 k-points, bands at 1 k-point): 18 s on 16 vCPUs (Intel Xeon).", "r²SCAN+rVV10 single point with independent-particle optics (26 atoms, 81 k-points, 119 bands, k·p interpolation between the k-points): 13 s on 16 vCPUs (AMD EPYC).", "r²SCAN+rVV10 single point with independent-particle optics (26 atoms, 81 k-points, 1 k-point for the optics, 38 empty bands): 17 s on 16 vCPUs (Intel Xeon).", "Together these used 13 vCPU-minutes."]}}